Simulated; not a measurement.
{"formula": "Hf4MnCu", "space_group": "P4/mmm", "property": "magnetic moments under pressure", "method": {"name": "r²SCAN, from cells of slightly less and more volume with the shape and atoms relaxed, at 0 K", "program": "dft", "known_error": "In our tests of r²SCAN on three strongly magnetic metals, the net moment's fall with pressure was within 12% of the measured one in two of them, but three times too small in YFe₂, and in 29 crystals whose d ln m/d ln V was 1 or more, another meta-GGA found no magnetic order in half, and typically differed by a factor of two in the rest."}, "notes": ["The values leave out spin–orbit coupling.", "The remaining notes are on the crystal's structure and ground state.", "r²SCAN can give a metal moments that are too large, or that the real one lacks, and can choose the wrong order."], "values": {"log_moment_slope_with_log_volume": 0.62, "hydrostatic_bulk_modulus_GPa": 108}, "structure": {"cell": {"a": 3.151, "c": 11.566}, "sites": [["Hf", "2g", 0, 0, 0.3498], ["Hf", "2h", 0.5, 0.5, 0.1657], ["Mn", "1a", 0, 0, 0], ["Cu", "1d", 0.5, 0.5, 0.5]], "relaxed_in": "r²SCAN", "starting_structure": "a calculated one from the Alexandria database"}, "ground_state": {"method": "r²SCAN", "program": "dft", "energy_above_hull_meV_per_atom": 52, "magnetic_order": "ferromagnetic"}, "notes_on_the_results": {"notes": ["With 2% less and more volume (steps of 0.02 in ln V), and the shape and atoms relaxed, in the same magnetic order, the pressure changes by +2.25 and −2.08 GPa, which is a bulk modulus of 108 GPa. Each 1% of volume changes a by 0.30% and c by 0.40%.", "The integral of the spin density's size, which is 0.78 μB per atom, changes by −1.27% when squeezed and by +1.21% when stretched, so d ln m/d ln V is 0.62. The net moment changes by −0.042 and +0.049 μB per formula unit."]}, "run_times": {"this_property": ["r²SCAN relaxation in a fixed cell, 5 runs (6 atoms, 726 k-points, spin-polarised): from 20 s (2 steps) to 50 s (4 steps) on 16 vCPUs (Intel Xeon), summing to 2.5 min."]}}